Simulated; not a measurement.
{"formula": "HgCl", "space_group": "I4/mmm", "property": "the optical frequencies, with the atoms that move in each", "method": {"name": "lattice dynamics at Γ, starting from the crystal as relaxed in HSE06+D3", "program": "our DFT code", "run_in": "HSE06+D3", "as_run": ["Our DFT code calculated the vibrations at Γ by perturbation theory in HSE06+D3, for the relaxed crystal."], "in_general": "The harmonic frequencies at the zone centre of the primitive cell are calculated in the ground state's own method and magnetic order, for a metal or an insulator. They leave out the longitudinal shift, anharmonicity and the rest of the zone, so they can't show that a crystal is stable. Against 15 or more crystals' measurements, r²SCAN's and HSE06's highest frequency was typically 2 or 3% off, more if soft. Our DFT code gives the force constants, or VASP the forces on displaced atoms, from which our own scripts take them. The scripts impose the crystal's symmetry and the acoustic sum rule, and find the modes."}, "notes": ["Our DFT code calculated the vibrations at Γ by perturbation theory in HSE06+D3, for the relaxed crystal."], "values": {"lowest_optical_vibration_at_Γ_in_cm⁻¹": 40, "highest_vibration_at_Γ_without_the_longitudinal_shift_in_cm⁻¹": 277}, "structure": {"cell": {"a": 4.443, "c": 10.96}, "sites": [["Hg", "4e", 0, 0, 0.1165], ["Cl", "4e", 0, 0, 0.3382]], "relaxed_in": "HSE06+D3", "starting_structure": "a measured one from the Crystallography Open Database"}, "notes_on_the_results": {"notes": ["Optical vibrations at Γ in cm⁻¹, each with the element that has the largest share of its kinetic energy: 40 (×2, 99% Hg), 71 (×2, 85% Cl), 138 (×2, 99% Cl), 164 (72% Hg), 237 (85% Cl), 277 (72% Cl). In a polar crystal these are the transverse frequencies.", "Each element's frequency in cm⁻¹, if one of its atoms moved in every primitive cell, all in step, with the other atoms held, as a root mean square over sites and directions: Hg 95 and Cl 162. The root mean square of all the frequencies at Γ, with the three acoustic ones as zero, is 133 cm⁻¹."]}, "run_times": {"this_calculation": ["Our DFT code, HSE06+D3 DFPT Γ-point phonons with their ground state (4 atoms, 75 k-points): 62 s on 16 vCPUs (AMD EPYC)."]}}